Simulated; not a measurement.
{"formula": "Nb3W2Mo", "space_group": "Imma", "property": "electric field gradients and quadrupole couplings", "method": {"name": "r²SCAN", "program": "dft", "known_error": "In our tests on 74 crystals, 83 quadrupole couplings of various elements lay typically 10% from the measured ones, and within 25% four times in five, though small ones can be far off."}, "notes": ["The gradients are for atoms at rest. Vzz is the tensor's principal value of largest size. A coupling is the size of eQVzz/h, for the isotope's tabulated quadrupole moment Q (Stone, IAEA, INDC(NDS)-0833, 2021). A site's number counts its element's sites in the structure's order.", "Spin–orbit coupling is left out, which can move the gradients at and beside W. In our tests it moved some heavy elements' by next to nothing, and Bi's in Bi₂Se₃ by over half."], "caution": "Some of these results are doubtful; see the notes after them.", "values": {"sites": {"Nb1": {"Vzz_1e21_V_per_m2": 1.63, "asymmetry": 0.05, "Vzz_axis": "towards a neighbouring Mo", "isotope": "93Nb", "quadrupole_coupling_size_MHz": 12.6, "highest_NQR_line_MHz": 2.1}, "Nb2": {"Vzz_1e21_V_per_m2": -0.87, "asymmetry": 0.14, "Vzz_axis": "towards a neighbouring W", "isotope": "93Nb", "quadrupole_coupling_size_MHz": 6.71, "highest_NQR_line_MHz": 1.12}, "W1": {"Vzz_1e21_V_per_m2": null}, "W2": {"Vzz_1e21_V_per_m2": null}, "Mo": {"Vzz_1e21_V_per_m2": null}}}, "structure": {"cell": {"a": 4.56, "b": 6.448, "c": 13.679}, "sites": [["Nb", "4a", 0, 0, 0], ["Nb", "8h", 0, 0.0012, 0.333], ["W", "4e", 0, 0.25, 0.501], ["W", "4e", 0, 0.25, 0.8331], ["Mo", "4e", 0, 0.25, 0.166]], "relaxed_in": "r²SCAN", "starting_structure": "a calculated one from the Alexandria database"}, "ground_state": {"method": "r²SCAN", "program": "dft", "energy_above_hull_meV_per_atom": 17, "magnetic_order": "none"}, "notes_on_the_results": {"notes": ["In 10²¹ V/m², Vzz comes out as −0.67 (asymmetry 0.51) at W1, +0.8 (asymmetry 0.31) at W2 and +0.13 (asymmetry 0.43) at Mo. That isn't given as a value, since it changes much with the k-points.", "At Nb2, a coarser mesh of k-points changes the gradient by 6%.", "By Löwdin's projections, Nb1's d orbitals hold 4.35 electrons, and dxy + dx²−y² − (dxz + dyz)/2 − dz² is +0.03, with z along the axis of Vzz; Nb2's d orbitals hold 4.33 electrons, and dxy + dx²−y² − (dxz + dyz)/2 − dz² is −0.02, with z along the axis of Vzz. These counts move charge from anions to cations, so they compare only between sites with like neighbours, and to about 0.03 electron. A positive imbalance makes Vzz more positive, but uneven p orbitals, which aren't counted, often outweigh it."]}, "run_times": {"this_property": ["r²SCAN single point with electric field gradients, 2 runs (12 atoms): 8 s (480 k-points) and 20 s (960 k-points) on 16 vCPUs (Intel Xeon).", "r²SCAN single point (12 atoms, 480 k-points): 15 s on 16 vCPUs (AMD EPYC).", "Together these used 11 vCPU-minutes."]}}